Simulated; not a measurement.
{"formula": "Sc2AlCrO6", "space_group": "R3", "property": "infrared spectrum", "method": {"name": "r²SCAN+U (U = 1 eV on Cr), from the harmonic vibrations at Γ and the Born charges, with those charges from Berry phases, and with the electronic permittivity in HSE06", "program": "dft", "known_error": "In our tests of r²SCAN on 200 measured infrared and Raman lines of 41 crystals, half of the frequencies were within 1.6% and nine in ten within 7%, soft ones worst, but no intensity was compared with a measurement; none of those tests was on a magnet."}, "notes": ["By symmetry, the optical modes are 9A + 9E, seen in both Raman and infrared spectra.", "Only a few kinds of bond are examined in naming a mode's motion, so it may also stretch others.", "The lines are at their harmonic, transverse frequencies. Stability away from Γ wasn't calculated. Intensities are areas, averaged over directions and for a mole of the formula as it's written. A relative one has the largest as 100. Brackets give the direction of the field that is absorbed. Only the main shares of the kinetic energy are given.", "The remaining notes are on the crystal's structure and ground state.", "In our tests on oxides, the gap in r²SCAN with a U missed measured ones by 0.5 eV on average, and was about as often too wide as too narrow.", "r²SCAN+U can choose the wrong magnetic order, or give one to a crystal that really has none."], "caution": "Some of these results are doubtful; see the notes after them.", "values": {"infrared_active_lines": 18, "strongest_line_cm-1": 453, "its_intensity_km_per_mol": 2958, "total_intensity_km_per_mol": 9990, "highest_polar_longitudinal_frequency_cm-1": 785, "lines": [{"frequency_cm-1": 237, "symmetry": "A (∥ c)", "relative_intensity": 0, "raman_active": true, "kinetic_energy": "Sc 74%, Cr 16%"}, {"frequency_cm-1": 273, "symmetry": "A (∥ c)", "relative_intensity": 24, "raman_active": true, "kinetic_energy": "Sc 64%, O 24%"}, {"frequency_cm-1": 275, "symmetry": "E (⊥ c)", "relative_intensity": 7, "raman_active": true, "kinetic_energy": "Sc 69%, O 24%"}, {"frequency_cm-1": 305, "symmetry": "E (⊥ c)", "relative_intensity": 24, "raman_active": true, "kinetic_energy": "Sc 49%, O 23%, Cr 22%"}, {"frequency_cm-1": 326, "symmetry": "E (⊥ c)", "relative_intensity": 2, "raman_active": true, "kinetic_energy": "O 77%, Sc 19%"}, {"frequency_cm-1": 373, "symmetry": "E (⊥ c)", "relative_intensity": 16, "raman_active": true, "kinetic_energy": "O 64%, Cr 26%"}, {"frequency_cm-1": 374, "symmetry": "A (∥ c)", "relative_intensity": 29, "raman_active": true, "kinetic_energy": "O 52%, Cr 33%"}, {"frequency_cm-1": 414, "symmetry": "E (⊥ c)", "relative_intensity": 18, "raman_active": true, "kinetic_energy": "O 46%, Al 43%", "motion": "stretches Al–O"}, {"frequency_cm-1": 426, "symmetry": "A (∥ c)", "relative_intensity": 0, "raman_active": true, "kinetic_energy": "O 69%, Al 19%"}, {"frequency_cm-1": 453, "symmetry": "E (⊥ c)", "relative_intensity": 100, "raman_active": true, "kinetic_energy": "O 71%"}, {"frequency_cm-1": 459, "symmetry": "A (∥ c)", "relative_intensity": 3, "raman_active": true, "kinetic_energy": "O 61%, Al 16%"}, {"frequency_cm-1": 467, "symmetry": "A (∥ c)", "relative_intensity": 36, "raman_active": true, "kinetic_energy": "O 64%, Al 29%"}, {"frequency_cm-1": 507, "symmetry": "E (⊥ c)", "relative_intensity": 52, "raman_active": true, "kinetic_energy": "O 68%, Al 25%"}, {"frequency_cm-1": 556, "symmetry": "E (⊥ c)", "relative_intensity": 14, "raman_active": true, "kinetic_energy": "O 94%"}, {"frequency_cm-1": 560, "symmetry": "A (∥ c)", "relative_intensity": 11, "raman_active": true, "kinetic_energy": "O 94%", "motion": "stretches Cr–O"}, {"frequency_cm-1": 616, "symmetry": "A (∥ c)", "relative_intensity": 0, "raman_active": true, "kinetic_energy": "O 99%"}, {"frequency_cm-1": 617, "symmetry": "E (⊥ c)", "relative_intensity": 0, "raman_active": true, "kinetic_energy": "O 97%", "motion": "stretches Cr–O and Al–O"}, {"frequency_cm-1": 699, "symmetry": "A (∥ c)", "relative_intensity": 0, "raman_active": true, "kinetic_energy": "O 99%", "motion": "stretches Cr–O and Al–O"}]}, "structure": {"cell": {"a": 5.119, "c": 13.447}, "sites": [["Sc", "3a", 0, 0, 0], ["Sc", "3a", 0, 0, 0.4986], ["Al", "3a", 0, 0, 0.2126], ["Cr", "3a", 0, 0, 0.7104], ["O", "9b", 0.0508, 0.3423, 0.281], ["O", "9b", 0.0583, 0.6999, 0.7842]], "relaxed_in": "r²SCAN+U (U = 1 eV on Cr)", "starting_structure": "a calculated one from the Alexandria database"}, "ground_state": {"method": "r²SCAN+U", "program": "dft", "energy_above_hull_meV_per_atom": 52, "magnetic_order": "antiferromagnetic"}, "notes_on_the_results": {"notes": ["Those differ slightly, which adds to the error of any difference between the runs, and can by itself fail a check.", "The field's k-mesh was a little too coarse. So HSE06's response is corrected by half of the change that PBEsol+U shows from that mesh to a converged one, since HSE06's electronic permittivity changed by about that share in our tests. Uncorrected, the mean electronic permittivity is 4.10. In our tests HSE06's electronic permittivity was 5% below the measured one in MnO, and 7 to 25% below PBEsol+U's in four oxides.", "The Born charges, as means over directions and each element's atoms, are 3.88 for Sc, 3.32 for Al, 2.96 for Cr and −2.34 for O. A line's dipole needn't follow from the mean Born charges, since their principal values run from −3.01 to −1.61 for O."]}, "run_times": {"this_property": ["r²SCAN+U finite-difference Γ-point phonons with their ground state (20 atoms, 49 k-points, spin-polarised): 2.7 min on 16 vCPUs (AMD EPYC).", "r²SCAN+U single point with Berry-phase polarisation, 21 runs (20 atoms, 5×5×5 k-mesh, spin-polarised): 16 to 61 s each on 16 vCPUs, summing to 11 min.", "HSE06 single point (20 atoms, 16 k-points, spin-polarised): 42 s on 16 vCPUs (Intel Xeon).", "HSE06 DFPT permittivity and Born charges with their ground state (20 atoms, 16 k-points, spin-polarised): 8.4 min on 16 vCPUs (AMD EPYC).", "PBEsol+U single point (20 atoms, 49 k-points, spin-polarised): 22 s on 4 vCPUs (Intel Xeon).", "PBEsol+U single point (20 atoms, 242 k-points, spin-polarised): 22 s on 16 vCPUs (Intel Xeon).", "PBEsol+U single point with band energies, 2 runs (20 atoms, 242 k-points, spin-polarised): 7 s (bands at 15 k-points) and 10 s (bands at 48 k-points) on 16 vCPUs (AMD EPYC).", "PBEsol+U DFPT permittivity and Born charges with their ground state (20 atoms, 16 k-points, spin-polarised): 25 s on 16 vCPUs (AMD EPYC).", "PBEsol+U DFPT permittivity and Born charges with their ground state (20 atoms, 49 k-points, further k-points of its own for the field's response, spin-polarised): 11 s on 16 vCPUs (AMD EPYC).", "Together these used 6.5 vCPU-hours."]}}